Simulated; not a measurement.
{"formula": "CdP4", "space_group": "P2_1/c", "property": "point defect", "of": {"defect": "Ge on P's site", "site": ["P", "4e", 0.3995, 0.602, 0.1003]}, "method": {"name": "r²SCAN supercell at one k-point, searched from several starting structures in PBEsol, corrected for its size, and set against HSE06's band edges", "program": "VASP 6.6.1, with our DFT code for the band edges and the permittivity, and pydefect 0.10.1 for the correction", "known_error": "Twenty-four acceptors' levels were 0.26 eV from measured ones on average, and mostly too deep; formation energies were 0.5 eV off for Schottky and Frenkel pairs, nearly all in halides, and a like calculation of neutral oxygen vacancies was 0.8 eV off."}, "notes": ["Charges from +1 to −1 were calculated, in a supercell of 50 atoms whose images lie 10.0 Å apart. There, at one mean-value k-point, away from Γ, VASP relaxed nine defect structures with PBEsol, and then, with r²SCAN, the best at each charge that the defect held. A relaxation stops, often at its first step in the second functional, once it is predicted to gain under 4 meV more in the first or 8 meV in the second, and that gain is counted. One that runs out of steps may have up to 50 meV left. The size correction (after Kumagai and Oba) uses a static permittivity of 16 to 26 by axis. Of two sites it is on the one that is lowest at a charge of −1, by 0.33 eV in PBEsol. Its other charges were started only there, and on another site its levels may differ.", "Only the nearest neighbours are listed, so longer bonds may be left out."], "structure": {"cell": {"a": 5.289, "b": 5.176, "c": 7.66, "beta": 99.41}, "sites": [["Cd", "2a", 0, 0, 0], ["P", "4e", 0.2623, 0.2104, 0.7519], ["P", "4e", 0.3995, 0.602, 0.1003]], "relaxed_in": "r²SCAN", "starting_structure": "a measured one from the Crystallography Open Database"}, "values": {"host_band_gap_eV": 1.03, "stable_charges": [0, -1], "transition_levels": [{"charges": "0/-1", "above_valence_band_eV": 0.01, "below_conduction_band_eV": 1.02, "kind": "shallow acceptor"}], "formation_energy_with_fermi_level_at_valence_band_top_eV": {"0": 0.65, "-1": 0.66}, "formation_energy_with_fermi_level_in_mid_gap_eV": 0.15, "growth_for_these_energies": {"favours_the_defect": "most", "chemical_potentials_from_elements_at_0_K_eV": {"Ge": -0.02, "P": -0.03}, "in_equilibrium_with": ["solid GeP from the Materials Project", "solid CdGeP₂ from the Materials Project"]}}, "ground_state": {"method": "r²SCAN", "program": "our DFT code", "energy_above_hull_meV_per_atom": 0, "magnetic_order": "none"}, "repeats": [{"of": "the study of a defect", "report": ["With r²SCAN, our DFT code recomputed the charge states that are stable or nearly so, on VASP's structures, with its own PAW files and elemental energies. The conditions of growth, the permittivity and HSE06's shift of the band edges weren't recomputed. Our DFT code's orbitals weren't examined, so VASP's runs decide which states count, and which of them move with a band edge. VASP's values are in brackets. Counting from the valence-band top, it has (0/−1) shallow, under 0.01 eV from the valence-band top by a hydrogen-like model (shallow, under 0.01 eV from the valence-band top by a hydrogen-like model). The defect's formation energy in mid-gap is 0.14 eV (0.15 eV). A shallow level comes from our DFT code's own mass, but the search for a deeper state wasn't repeated.", "VASP finds no donor level, and the states that our DFT code repeated give none. A shallow level is a hydrogen-like estimate from our DFT code's own mass, and the search for a deeper state wasn't repeated."], "run_times": {"this_calculation": ["Our DFT code, r²SCAN single point, 2 runs (50 atoms, 1 k-point): 16 s and 18 s (charged cell) on 4 vCPUs (AMD EPYC).", "pydefect, finite-size charge corrections: 2 s on 4 vCPUs (AMD EPYC).", "Our DFT code, r²SCAN single point with band energies (10 atoms, 90 k-points, bands at 26 k-points): 13 s on 4 vCPUs (AMD EPYC).", "Together these used 3.3 vCPU-minutes."]}}], "notes_on_the_results": {"notes": ["Aligned by the mean electrostatic potential, HSE06's valence-band top lies 0.24 eV below r²SCAN's, and its conduction-band bottom 0.17 eV above r²SCAN's, whose gap is 0.62 eV with the supercell's settings. Unless it is said below, a deep level stays put while those edges move, so its depth changes by that edge's shift.", "The level (0/−1) is shallow: no deeper state of its hole was found by a search that began in PBEsol, and a hydrogen-like model with a calculated band mass of 0.25 free-electron masses binds it by under 0.01 eV.", "At a charge of −1, it has 3 P at 2.32 to 2.39 Å and 1 Cd at 2.72 Å, where P had 3 P at 2.18 to 2.27 Å.", "With the Fermi level less than 0.37 eV below the conduction-band bottom its energy is below zero, so it would form until it had pushed the Fermi level back.", "The remaining notes are on the crystal's structure and ground state.", "At its size, the gap in r²SCAN is typically 20 to 40% too narrow, by our tests, and can be under half the real one."]}, "run_times": {"this_property": ["Our DFT code, r²SCAN single point (10 atoms, 48 k-points): 8 s on 4 vCPUs (AMD EPYC).", "Our DFT code, HSE06 single point with band energies (10 atoms, 72 k-points, bands at 5 k-points): 91 s on 16 vCPUs (AMD EPYC).", "Our DFT code, r²SCAN single point with band energies (10 atoms, 90 k-points, bands at 4 k-points): 10 s on 4 vCPUs (AMD EPYC).", "Our DFT code, r²SCAN DFPT Γ-point phonons, permittivity and Born charges with their ground state (10 atoms, 120 k-points, 486-point k-mesh for the density and further k-points of its own for the field's response): 78 s on 16 vCPUs (AMD EPYC).", "Our DFT code, r²SCAN DFPT Γ-point phonons with their ground state (10 atoms, 420 k-points): 64 s on 16 vCPUs (AMD EPYC).", "pydefect, finite-size charge corrections, 8 runs: 2 to 3 s each on 4 vCPUs, summing to 18 s.", "Its runs, timed or not, include those on the perfect crystal, and any on an element, but not those behind its hull of competing phases."]}}